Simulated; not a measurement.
{"formula": "NaBr", "space_group": "Fm-3m", "property": "surface energy and band edges", "of": {"face": "(2 1 0)", "termination": "half a plane of NaBr, with NaBr at 1.32 Å beneath it as cut"}, "method": {"name": "r²SCAN+rVV10 on a slab, with HSE06 for the band edges that are marked so", "program": "dft", "known_error": "In our tests on ten faces, ionisation energies were on average 0.4 eV off in HSE06 and 0.8 in r²SCAN, and up to 1.1 and 1.7 too low (MgO), and seven faces' affinities 0.3 and 0.4 eV off on average, and up to 0.9 and 1.2; the surface energy is untested."}, "notes": ["The band edges are the crystal's own, and leave out the face's states in the gap.", "The cut leaves half of one plane on each side, and a face that ends in a whole plane can have very different values.", "The cut breaks 15.4 Na–Br (2.95 Å) bonds per nm², for the two new faces together.", "The slab is bare and stoichiometric. A learned potential (PET-OMat) chose its cut and starting positions, from which r²SCAN+rVV10 relaxed it, with its middle held. A reconstruction may have been missed.", "The remaining notes are on the crystal's structure and ground state.", "The gap of a halide in r²SCAN+rVV10 is typically 25 to 35% too narrow, by our tests."], "structure": {"cell": {"a": 5.897}, "sites": [["Na", "4a", 0, 0, 0], ["Br", "4b", 0.5, 0.5, 0.5]], "relaxed_in": "r²SCAN+rVV10", "starting_structure": "a measured one from the Crystallography Open Database", "slab": {"atoms": 64, "thickness_A": 21.1, "surface_cell": {"a": 5.9, "b": 13.19, "gamma": 90.0}}}, "values": {"surface_energy_J_per_m2": 0.35, "ionisation_energy_eV": 6.64, "electron_affinity_eV": 1.64, "ionisation_energy_hse06_eV": 7.1, "electron_affinity_hse06_eV": 1.6, "gap_at_face_eV": 4.86, "filled_surface_states_above_valence_top_eV": 0.13, "tensile_surface_stress_averaged_over_directions_N_per_m": 0.2, "outer_atoms_move_out_from_slab_middle_A": {"Na": -0.13, "Br": 0.07}}, "measured": ["Measured on NaBr (Fm-3m): electron affinity 0.4 eV (experimental parameter quoted from the review by Poole et al.).", "Measured on NaBr (Fm-3m): surface energy 0.178 J/m² ((001) face, extrapolated to 0 K, cleavage or contact angle)."], "ground_state": {"method": "r²SCAN+rVV10", "program": "dft", "energy_above_hull_meV_per_atom": 0, "magnetic_order": "none"}, "notes_on_the_results": {"notes": ["Another cut of this face gives 0.34 J/m²."]}, "run_times": {"this_property": ["The learned potential PET-OMat, first guess at the structure, which DFT may not use (2 atoms): 8 s on 4 vCPUs (AMD EPYC).", "The learned potential PET-OMat, screening and relaxations of candidate slabs, 3 runs (at most 128 atoms): from 17 s (1 face) to 36 s (7 faces) on 16 vCPUs (AMD EPYC), summing to 80 s.", "r²SCAN+rVV10 relaxation in a fixed cell, 3 runs (cell with vacuum): from 15 s (10 atoms, 16 k-points, 3 steps) to 19 s (14 atoms, 12 k-points, 4 steps) on 4 vCPUs (Intel Xeon), summing to 53 s.", "r²SCAN+rVV10 relaxation in a fixed cell, 7 runs (cell with vacuum): from 9 s (20 atoms, 12 k-points, 3 steps) to 43 s (48 atoms, 6 k-points, 3 steps) on 16 vCPUs (Intel Xeon), summing to 2.7 min.", "r²SCAN+rVV10 single point, 13 runs: from 6 s (2 atoms, 225 k-points) to 52 s (28 atoms, 6 k-points, cell with vacuum) on 4 vCPUs (Intel Xeon), summing to 4.0 min.", "r²SCAN+rVV10 single point, 7 runs (cell with vacuum): from 13 s (48 atoms, 3 k-points) to 69 s (64 atoms, 8 k-points) on 16 vCPUs (Intel Xeon), summing to 3.3 min.", "r²SCAN+rVV10 single point with band energies, 5 runs (cell with vacuum): from 9 s (14 atoms, 25 k-points, bands at 23 k-points) to 2.0 min (64 atoms, 8 k-points, bands at 18 k-points) on 16 vCPUs (Intel Xeon), summing to 4.1 min.", "r²SCAN+rVV10 single point with band energies (2 atoms, 5×5×5 k-mesh, bands at 1 k-point): 6 s on 4 vCPUs (Intel Xeon).", "HSE06 single point with band energies (2 atoms, 5×5×5 k-mesh, bands at 1 k-point): 4 s on 16 vCPUs (AMD EPYC).", "HSE06 single point, 5 runs (cell with vacuum): from 7 s (10 atoms, 9 k-points) to 1.8 min (48 atoms, 3 k-points) on 16 vCPUs (Intel Xeon), summing to 4.1 min.", "Together these used 4.5 vCPU-hours.", "These runs were for 5 cuts of its faces together."]}}